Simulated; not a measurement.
{"fragment": "cyclo[C(CH3)(SiI2)CHCHCHCH]", "formula": "SiC6H7I2", "face": "ZrSi₂(021)", "about": "Part of a network of reactions for the thermal atomic layer deposition of ZrSi2 on itself. The slab was cut from the crystal at rev-vdW-DF2's lattice (a = 3.698, b = 14.789, c = 3.674 Å), and is 8.9 Å thick, with its lowest 56% of atoms held and Si outermost. In rev-vdW-DF2 it had the lowest surface energy, by only 2.8%, of 36 endings of 9 low-index faces that aren't polar, each in its smallest cell, at chemical potentials midway between those of the film's equilibria with its two neighbouring solids. In rev-vdW-DF2's tests of this slab with Cl, CO and an adatom, a finer k-mesh than the energies' moved an energy of adsorption by up to 0.02 eV (1.3%), a wider cell (where the site was the same) by 0.03 eV (2.3%), and more held layers by 0.10 eV (7.1%), where the percentages are of those energies' mean size. By rev-vdW-DF2's static energies this ending would take up more Si even at the film's Si-poor limit, so a lone fragment here binds to a face that would probably be partly covered.", "method": "Plane-wave PAW DFT. rev-vdW-DF2 made the structures and vibrations, from starts that learned potentials proposed, and r²SCAN+rVV10, optB88-vdW and RPBE are single points on those structures. optB88-vdW is close kin to rev-vdW-DF2, so their agreement shows little, and RPBE has no dispersion, so it binds large fragments too weakly. A star marks what is adsorbed. Each fragment is alone in its cell on a clean face, where a film that grows is crowded and rough. Energies are electronic, with no zero-point energy unless they say so. The slab is Zr18Si36, with its lowest 30 atoms held, in a cell of 0.92 nm² by 27.5 Å, with a dipole correction. Its k-mesh is 2×2 shifted for structures and 3×3 for energies, which are extrapolated from a Gaussian smearing of 0.2 eV. Each energy had a search for lower electronic states. rev-vdW-DF2's also tested for a magnet, and the other methods have spin only where it found one. Free molecules and solids were relaxed in rev-vdW-DF2 too, in cells and meshes of their own, and each method has one cutoff for them and the slab. Atoms count as bonded within 1.22 times the sum of their covalent radii plus 0.1 Å, and hollows of different stacking aren't told apart. Wavenumbers are with the slab held still, so by the reduced mass the stretch of a bond to one of its atoms is too low, by up to about half where that atom is much the lighter.", "search": "The learned potential PET-MAD relaxed 112 starts, which were made by docking it at random sites. It then tried 96 changes to the lowest. Another learned potential relaxed 144 more starts. DFT relaxed 5 of the proposed structures.", "known_errors": ["Against 9 binding energies of H, O and small molecules on Ru, Rh and Ir, derived from measurements, the mean absolute error was 0.33 eV (29% of the mean size) in rev-vdW-DF2, 0.49 (43%) in r²SCAN+rVV10, 0.33 (29%) in optB88-vdW and 0.29 (25%) in RPBE. In rev-vdW-DF2, all of them were too strong. RPBE's error is mostly that of NH₃ and two alkanes, which it binds too weakly or not at all. In rev-vdW-DF2, 7 differences between them of over 0.2 eV (0.61 on average) were 25% off, and 100% had the right sign. So rev-vdW-DF2 missed our pass mark (0.2 eV and 25%, with differences under 50% off and 85% right in sign). Trends between faces are barely tested. No measured case had a halogen, a precursor or a large ligand, or was on Mo or a compound.", "A random 75 early fragments were searched again, about three times as hard and from another seed. In rev-vdW-DF2 that found a state over 0.1 eV lower (3% of a mean formation energy) in 6 of them, by at most 0.8 eV. The larger ones among them had had about 50 to 65 starts on PET-MAD, where later ones have 112."], "first_starts_that_became_something_else_on_PET-MAD": {"cyclo[C(CH3)(SiI)CHCHCHCH]* + I*": 38, "cyclo[C(CH3)CH(SiI2)CHCHCH]*": 7, "[CH3][C]12[CH][CH][CH][CH]1[Si]2[I]* + I*": 5, "[CH3][C]12[CH][CH][CH][CH]1[Si]2([I])[I]*": 4, "others": 11}, "formation_energy_eV": {"reaction": "6 CH4(g) + SiH4(g) + 2 HI(g) → cyclo[C(CH3)(SiI2)CHCHCHCH]* + 11.5 H2(g)", "rev-vdW-DF2": 3.53, "r²SCAN+rVV10": 4.33, "optB88-vdW": 3.51, "RPBE": 6.78, "range": "3.27 eV, 72% of their mean size (0.82 eV without RPBE)", "signs": "agree"}, "in_rev-vdW-DF2": {"bonded": "Si to 1 Si; I to 1 Zr; C to 1 Zr (×3); C to 1 Si", "bonds_to_the_slab_Å": {"Si6–Si(s)": [2.3], "I8–Zr(s)": [3.24], "C9–Zr(s)": [2.82], "C11–Zr(s)": [2.59], "C13–Zr(s)": [2.83], "C15–Si(s)": [1.96]}, "own_bonds_Å": {"C1–C5": 1.55, "C5–Si6": 1.93, "Si6–I7": 2.52, "Si6–I8": 2.57, "C5–C9": 1.52, "C9–C11": 1.41, "C11–C13": 1.39, "C5–C15": 1.56, "C13–C15": 1.5}, "bader_charge_e": -1.25, "bader_charges_e": {"C1": 0.01, "C5": -0.59, "Si6": 1.11, "I7": -0.46, "I8": -0.46, "C9": -0.19, "C11": -0.15, "C13": -0.15, "C15": -0.57}, "work_function_eV": {"clean": 4.95, "with_it": 4.34}, "d_band_centre_of_the_bonded_atoms_when_clean_eV": 1.31, "largest_move_of_a_slab_atom_Å": 0.3, "poses_and_their_eV_above_it_on_the_structures_mesh": [["Si to 1 Si; I to 1 Zr (×2)", -0.04], ["Si to 1 Si; I to 1 Zr; C to 1 Zr (×3); C to 1 Si", 0.0], ["Si to 2 Si and 1 Zr; I to 1 Si and 1 Zr; C to 1 Si (×2); C to 1 Zr", 0.06], ["Si to 1 Si; I to 1 Zr; C to 1 Zr; H to 1 Zr; C to 1 Si", 0.07]], "structure_Å": "C1 0.00 0.00 3.62; H2 0.16 1.04 3.95; H3 -0.88 -0.40 4.15; H4 0.88 -0.60 3.90; C5 -0.22 -0.01 2.08; Si6 -0.66 -1.81 1.54; I7 0.48 -3.49 3.05; I8 -3.15 -1.99 2.12; C9 -1.35 0.97 1.78; H10 -2.35 0.79 2.18; C11 -0.77 2.25 1.74; H12 -1.31 3.17 1.96; C13 0.59 2.16 1.46; H14 1.30 2.98 1.43; C15 0.99 0.71 1.41; H16 1.95 0.49 1.91; Si(s) -0.77 -2.57 -0.63; Zr(s) -3.19 -1.04 -0.98; Zr(s) -1.08 2.03 -0.82; Si(s) 1.27 0.40 -0.50"}, "doubts": ["Some of these results are doubtful; see the notes after them."], "notes_on_the_results": {"doubts": ["In DFT 1 of its 5 starts didn't stay whole, and the lowest of those became cyclo[C(CH3)(SiI)CHCHCHCH]* + I*, so this minimum may be a high and short-lived one, whose energy is no guide to how strongly the face binds it."]}, "run_times": ["a search for a fragment's poses with the learned potential PET-MAD (70 atoms): 589 s on 16 vCPUs (AMD EPYC).", "relaxations with a learned potential, and not DFT (70 atoms): 30 s on one shared H100.", "rev-vdW-DF2 relaxation of a slab, 6 runs (54 to 70 atoms): 18 to 373 s each on 16 vCPUs (AMD EPYC, Intel Xeon).", "rev-vdW-DF2 single point on a slab, with a search for lower electronic states, 4 runs (54 to 70 atoms): 10 to 330 s each on 16 vCPUs (AMD EPYC, Intel Xeon).", "r²SCAN+rVV10 single point on a slab, with a search for lower electronic states, 2 runs (54 to 70 atoms): 169 to 227 s each on 16 vCPUs (Intel Xeon).", "optB88-vdW single point on a slab, with a search for lower electronic states, 2 runs (54 to 70 atoms): 37 to 75 s each on 16 vCPUs (Intel Xeon).", "RPBE single point on a slab, with a search for lower electronic states, 2 runs (54 to 70 atoms): 37 to 42 s each on 16 vCPUs (AMD EPYC, Intel Xeon).", "rev-vdW-DF2 force constants of an adsorbate by finite differences in the DFT code, 3 runs (70 atoms): 259 to 335 s each on 16 vCPUs (AMD EPYC)."]}